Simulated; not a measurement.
{"material": "Pnma PtSi(101) on P6/mmm YSi₂(10-11)", "family": "joints between two conductors", "design": {"substrate": "YSi2 P6/mmm", "film": "PtSi", "fit": 1}, "method": "One abrupt interface between two stoichiometric slabs in vacuum, at 0 K, with the film strained to the substrate. Indices are on the axes of each space group's standard setting. Each crystal was relaxed beforehand in r²SCAN+rVV10 in VASP. The learned potential PET-MAD ranked its faces and endings, and with D3 chose the arrangement, and but for magnetic metals and some other magnets set the film's thinning and inner displacements and each slab's far face, which DFT holds as they are. r²SCAN+rVV10 in our DFT code (PAW, 480 eV, dipole correction) relaxed up to 6 Å on each side of the interface, and the same atoms of each slab alone, for up to three pairs of endings. The values are those of the pair with the highest work of separation less the cost of its two cuts, which is the potential's less what the bare slabs gain in DFT.", "check_against_measurements": {"summary": "The works were compared with published values for 30 pairs. The 6 pairs of solid elements, whose values rest on estimated surface energies, were 0.27 J/m² off (root mean square), but the 24 of a metal on a carbide, nitride or boride, mostly measured as liquid drops and then raised by 28% (the median by which the solid metals' calculated surface energies exceed their liquids' measured surface tensions), were 1.3 J/m² too high on average, and their differences hardly beat predicting none (1.15 against 1.26 J/m²). The work functions of 41 faces, nearly all of elements, were 0.31 eV off, and 0.11 eV too low on average. Works between other compounds, and the distance, are unchecked. About a fifth of the library was added after this comparison: most of its magnets, ordered alloys and semimetals, every crystal of over 24 atoms, and those with Pr, Nd or a noble gas.", "properties": {"work of separation": {"bar": "missed, with an error in a change of 1.18 J/m², against a bar of 0.45 and 1.44 for predicting no change", "least_change_taken_as_resolved": "1.45 J/m²"}, "contact potential": {"bar": "missed, with an error in a change of 0.41 eV, against a bar of 0.30 and 0.82 for predicting no change", "least_change_taken_as_resolved": "0.45 eV"}}}, "warnings": ["Nothing tests whether the two crystals would react, or whether this interface could be grown. Other faces, endings or oxygen contents can give very different values."], "substrate": {"formula": "YSi2", "space_group": "P6/mmm", "lattice_lengths_A": [4.067, 4.067, 3.975], "face": "(10-11)", "cells_in_the_ending": 1, "outer_planes_before_relaxing": "Si, Y at 0.4 Å, Si at 0.9 Å, Si at 2.6 Å", "bare_work_function_eV": 4.15}, "film": {"formula": "PtSi", "space_group": "Pnma", "lattice_lengths_A": [5.611, 3.606, 5.932], "face": "(101)", "cells_in_the_ending": 1, "outer_planes_before_relaxing": "Pt₂Si, Si at 0.9 Å, Si at 1.7 Å, Pt₂Si at 2.5 Å", "note": "The lattice lengths are the unstrained crystal's, and the bare levels the strained film's.", "bare_work_function_eV": 5.15}, "fit": "3 cells of PtSi(101) on 4 of YSi₂(10-11), with [10-1] along [1-210], in 86.4 Å² and 132 atoms; the film is strained by −0.4% and −1.8% in the plane and +1.2% along its normal", "values": {"work_of_separation_J_per_m2": 2.15, "shortest_distance_across_A": 2.36, "contact_potential_eV": 1.0}, "standard_errors": {}, "definitions": {"work_of_separation_J_per_m2": "The energy to part the interface into two relaxed slabs, with the film still strained.", "shortest_distance_across_A": "The shortest distance between an atom of the substrate and one of the film.", "contact_potential_eV": "The film's work function less the substrate's, on the bare faces that join."}, "search": ["the learned potential PET-MAD, with D3's dispersion, relaxed 32 placings, and has a work of separation of 2.22 J/m² for this one", "YSi₂ ends, before relaxing and in one cell of its face, in Si, Y at 0.4 Å, Si at 0.9 Å, Si at 2.6 Å", "PtSi ends, before relaxing and in one cell of its face, in Pt₂Si, Si at 0.9 Å, Si at 1.7 Å, Pt₂Si at 2.5 Å"], "other_endings": [], "bonding": "shortest distance across 2.36 Å (Pt–Si, the film's atom first); contacts within 1.17 times their covalent radii and 0.7 Å of both atoms' shortest: Pt–Si 9.3 per nm² at 2.36–2.76 Å, Si–Si 2.3 per nm² at 2.38–2.54 Å, Pt–Y 2.3 per nm² at 2.96–2.98 Å, Si–Y 3.5 per nm² at 2.97–3.27 Å", "structure": {"cell_A": [[-8.133, 0.0, 0.0], [0.0, -10.622, 0.0], [0.0, 0.0, 38.4]], "symbols": "Si Y Si Si Y Si Si Y Si Si Y Si Si Y Si Si Y Si Si Y Si Si Y Si Si Y Si Si Y Si Si Y Si Si Y Si Si Y Si Si Y Si Si Y Si Si Y Si Si Y Si Si Y Si Si Y Si Si Y Si Pt Pt Si Si Si Si Pt Pt Pt Pt Si Si Si Si Pt Pt Pt Pt Si Si Si Si Pt Pt Pt Pt Si Si Si Si Pt Pt Pt Pt Si Si Si Si Pt Pt Pt Pt Si Si Si Si Pt Pt Pt Pt Si Si Si Si Pt Pt Pt Pt Si Si Si Si Pt Pt Pt Pt Si Si Si Si Pt Pt", "substrate_atoms": 60, "positions_from_the_learned_potential_A": [[-4.07, -1.77, 7.12], [-2.04, -3.92, 7.83], [-2.03, -0.86, 7.94], [-4.07, -4.82, 9.89], [-4.06, -1.72, 10.3], [-2.03, -3.99, 10.74], [-2.03, -2.4, 12.48], [-4.07, -4.67, 12.92], [-4.07, -1.63, 13.36], [-4.06, -0.08, 15.1], [-2.01, -2.36, 15.53], [-4.1, -4.46, 16.2], [-4.14, -3.29, 18.34], [-6.2, -5.51, 18.25], [-1.93, -2.18, 18.6], [-2.03, -7.08, 7.12], [-0.01, -9.23, 7.83], [-8.13, -6.17, 7.94], [-2.03, -10.13, 9.89], [-2.03, -7.03, 10.3], [-8.13, -9.3, 10.74], [-0.0, -7.72, 12.48], [-2.03, -9.98, 12.92], [-2.03, -6.94, 13.36], [-2.12, -5.33, 15.11], [-8.13, -7.63, 15.49], [-2.01, -9.87, 15.89], [-1.97, -8.35, 17.62], [-4.0, -10.59, 18.02], [-0.0, -8.02, 18.97], [-8.13, -1.77, 7.12], [-6.11, -3.92, 7.83], [-6.1, -0.86, 7.94], [-8.13, -4.82, 9.89], [-8.13, -1.72, 10.3], [-6.1, -3.99, 10.74], [-6.1, -2.4, 12.48], [-0.0, -4.67, 12.92], [-8.13, -1.63, 13.36], [-8.12, -0.04, 15.05], [-6.11, -2.34, 15.6], [-0.01, -4.67, 15.98], [-8.02, -3.15, 17.79], [-1.97, -5.39, 18.12], [-5.99, -1.86, 19.02], [-6.1, -7.08, 7.12], [-4.07, -9.23, 7.83], [-4.06, -6.17, 7.94], [-6.1, -10.13, 9.89], [-6.1, -7.03, 10.3], [-4.06, -9.3, 10.74], [-4.07, -7.72, 12.48], [-6.1, -9.98, 12.92], [-6.1, -6.94, 13.36], [-6.05, -5.34, 15.15], [-4.08, -7.62, 15.49], [-6.11, -9.88, 15.91], [-6.11, -8.4, 17.7], [-8.11, -0.15, 17.96], [-4.01, -7.57, 18.5], [-1.08, -6.31, 31.18], [-5.09, -4.54, 31.15], [-2.69, -4.54, 31.28], [-7.45, -4.53, 30.61], [-5.37, -6.31, 29.67], [-1.96, -6.31, 29.03], [-7.67, -6.3, 28.75], [-3.55, -4.54, 28.72], [-5.29, -6.31, 27.21], [-1.2, -4.54, 27.15], [-6.94, -4.54, 27.01], [-3.55, -4.53, 26.34], [-1.51, -6.32, 25.53], [-6.27, -6.28, 24.88], [-3.86, -6.29, 24.7], [-7.91, -4.51, 24.63], [-1.46, -6.33, 23.11], [-5.54, -4.56, 23.07], [-3.12, -4.56, 22.86], [-7.89, -4.44, 22.12], [-5.83, -6.28, 21.24], [-2.52, -6.35, 20.83], [-0.07, -6.26, 20.58], [-4.1, -4.52, 20.57], [-1.08, -9.85, 31.18], [-5.09, -8.08, 31.15], [-2.69, -8.08, 31.28], [-7.45, -8.07, 30.61], [-5.37, -9.85, 29.67], [-1.96, -9.85, 29.03], [-7.67, -9.84, 28.75], [-3.55, -8.08, 28.72], [-5.29, -9.85, 27.21], [-1.2, -8.08, 27.15], [-6.94, -8.08, 27.01], [-3.55, -8.07, 26.34], [-1.51, -9.86, 25.53], [-6.27, -9.85, 24.88], [-3.88, -9.83, 24.7], [-7.91, -8.07, 24.69], [-1.48, -9.85, 23.16], [-5.58, -8.03, 23.12], [-3.13, -8.09, 22.94], [-7.88, -8.01, 22.26], [-5.9, -9.84, 21.32], [-2.47, -9.89, 20.81], [-0.1, -9.8, 20.71], [-4.16, -8.18, 20.76], [-1.08, -2.77, 31.18], [-5.09, -1.0, 31.15], [-2.69, -1.0, 31.28], [-7.45, -0.99, 30.61], [-5.37, -2.77, 29.67], [-1.96, -2.77, 29.03], [-7.67, -2.76, 28.75], [-3.55, -1.0, 28.72], [-5.29, -2.77, 27.21], [-1.2, -1.0, 27.15], [-6.94, -1.0, 27.01], [-3.55, -0.99, 26.34], [-1.51, -2.78, 25.53], [-6.25, -2.78, 24.89], [-3.84, -2.76, 24.69], [-7.92, -1.03, 24.68], [-1.45, -2.77, 23.06], [-5.58, -1.0, 23.14], [-3.14, -0.98, 22.91], [-7.89, -1.01, 22.21], [-5.8, -2.78, 21.39], [-2.51, -2.74, 20.86], [-8.04, -2.62, 20.37], [-4.2, -0.95, 20.71]], "relaxed_positions_A": [[-4.07, -1.77, 7.12], [-2.04, -3.92, 7.83], [-2.03, -0.86, 7.94], [-4.07, -4.82, 9.89], [-4.06, -1.72, 10.3], [-2.03, -3.99, 10.74], [-2.03, -2.4, 12.48], [-4.07, -4.67, 12.92], [-4.07, -1.63, 13.36], [-4.06, -0.08, 15.11], [-2.01, -2.36, 15.47], [-4.12, -4.39, 16.28], [-4.15, -3.35, 18.48], [-6.19, -5.47, 18.32], [-1.93, -2.19, 18.66], [-2.03, -7.08, 7.12], [-0.01, -9.23, 7.83], [-8.13, -6.17, 7.94], [-2.03, -10.13, 9.89], [-2.03, -7.03, 10.3], [-8.13, -9.3, 10.74], [0.0, -7.72, 12.48], [-2.03, -9.98, 12.92], [-2.03, -6.94, 13.36], [-2.14, -5.35, 15.11], [-8.13, -7.66, 15.42], [-1.99, -9.92, 15.93], [-1.93, -8.32, 17.6], [-4.0, -10.54, 18.04], [0.01, -8.04, 19.05], [-8.13, -1.77, 7.12], [-6.11, -3.92, 7.83], [-6.1, -0.86, 7.94], [-8.13, -4.82, 9.89], [-8.13, -1.72, 10.3], [-6.1, -3.99, 10.74], [-6.1, -2.4, 12.48], [0.0, -4.67, 12.92], [-8.13, -1.63, 13.36], [-8.12, -0.05, 15.06], [-6.13, -2.34, 15.51], [-0.02, -4.71, 16.05], [-8.02, -3.09, 17.76], [-2.0, -5.36, 18.17], [-5.98, -1.81, 19.1], [-6.1, -7.08, 7.12], [-4.07, -9.23, 7.83], [-4.06, -6.17, 7.94], [-6.1, -10.13, 9.89], [-6.1, -7.03, 10.3], [-4.06, -9.3, 10.74], [-4.07, -7.72, 12.48], [-6.1, -9.98, 12.92], [-6.1, -6.94, 13.36], [-6.03, -5.37, 15.17], [-4.07, -7.61, 15.46], [-6.11, -9.91, 15.94], [-6.15, -8.35, 17.65], [-8.11, -0.11, 17.99], [-4.03, -7.6, 18.49], [-1.04, -6.31, 31.24], [-5.06, -4.54, 31.22], [-2.65, -4.54, 31.35], [-7.41, -4.53, 30.68], [-5.33, -6.31, 29.74], [-1.93, -6.31, 29.1], [-7.64, -6.3, 28.81], [-3.52, -4.54, 28.79], [-5.25, -6.31, 27.27], [-1.17, -4.54, 27.22], [-6.9, -4.54, 27.08], [-3.52, -4.53, 26.4], [-1.48, -6.32, 25.6], [-6.25, -6.29, 24.94], [-3.85, -6.29, 24.77], [-7.9, -4.52, 24.7], [-1.44, -6.33, 23.2], [-5.52, -4.54, 23.15], [-3.1, -4.56, 22.94], [-7.87, -4.44, 22.2], [-5.81, -6.29, 21.32], [-2.48, -6.37, 20.92], [-0.05, -6.27, 20.63], [-4.08, -4.56, 20.66], [-1.04, -9.85, 31.24], [-5.06, -8.08, 31.22], [-2.65, -8.08, 31.35], [-7.41, -8.07, 30.68], [-5.33, -9.85, 29.74], [-1.93, -9.85, 29.1], [-7.64, -9.84, 28.81], [-3.52, -8.08, 28.79], [-5.25, -9.85, 27.27], [-1.17, -8.08, 27.22], [-6.9, -8.08, 27.08], [-3.52, -8.07, 26.4], [-1.48, -9.86, 25.6], [-6.26, -9.86, 24.93], [-3.87, -9.84, 24.77], [-7.88, -8.08, 24.75], [-1.48, -9.85, 23.24], [-5.54, -8.03, 23.17], [-3.11, -8.09, 22.98], [-7.87, -8.0, 22.32], [-5.89, -9.83, 21.38], [-2.45, -9.91, 20.85], [-0.09, -9.79, 20.81], [-4.13, -8.2, 20.77], [-1.04, -2.77, 31.24], [-5.06, -1.0, 31.22], [-2.65, -1.0, 31.35], [-7.41, -0.99, 30.68], [-5.33, -2.77, 29.74], [-1.93, -2.77, 29.1], [-7.64, -2.76, 28.81], [-3.52, -1.0, 28.79], [-5.25, -2.77, 27.27], [-1.17, -1.0, 27.22], [-6.9, -1.0, 27.08], [-3.52, -0.99, 26.4], [-1.48, -2.78, 25.6], [-6.24, -2.78, 24.94], [-3.83, -2.77, 24.77], [-7.9, -1.02, 24.73], [-1.45, -2.76, 23.12], [-5.57, -1.02, 23.21], [-3.13, -0.98, 23.0], [-7.88, -1.07, 22.23], [-5.76, -2.8, 21.43], [-2.5, -2.74, 20.9], [-7.96, -2.72, 20.36], [-4.19, -0.94, 20.81]], "largest_force_eV_per_A": 0.046}, "run_times": ["structure search with the learned potential PET-MAD and D3 (132 atoms): 208 s on 16 vCPUs (AMD EPYC).", "r²SCAN+rVV10 relaxation of a slab in our DFT code, 3 runs (60 to 132 atoms): 43 to 222 s each on 16 vCPUs (AMD EPYC, Intel Xeon).", "r²SCAN+rVV10 single point of a slab in our DFT code, 3 runs (60 to 132 atoms): 34 to 165 s each on 16 vCPUs (AMD EPYC, Intel Xeon)."]}